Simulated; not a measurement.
{"formula": "Cs2HgI4", "space_group": "P2_1/m", "property": "band gap", "method": {"name": "HSE06, without phonons or spin–orbit coupling, but for the values that name the coupling", "program": "dft", "known_error": "In our tests on 150 semiconductors to which it gave 1 to 4 eV, HSE06 missed the measured gap by 0.3 eV on average, and was up to about 1 eV too narrow in ionic ones."}, "notes": ["The change that spin–orbit coupling makes to the gap is from HSE06 made self-consistent with it.", "In our tests on 16 gaps under 4 eV, HSE06 with the coupling was 0.2 eV narrower than measured on average, and it can be 1 eV narrower in an ionic crystal.", "The remaining notes are on the crystal's structure and ground state.", "A measured crystal that otherwise matches it is reported with a distortion to a lower symmetry, which the calculated one lacks."], "caution": "The crystal's structure or ground state is in some doubt; see the notes after the results.", "values": {"band_gap_eV": 2.82, "gap_type": "direct", "valence_top_at": "Γ", "conduction_bottom_at": "Γ", "least_direct_gap_eV": 2.82, "band_gap_with_spin_orbit_eV": 2.61, "least_direct_gap_with_spin_orbit_eV": 2.61}, "structure": {"cell": {"a": 7.736, "b": 8.291, "c": 10.994, "beta": 110.5}, "sites": [["Cs", "2e", 0.1578, 0.25, 0.4643], ["Cs", "2e", 0.7075, 0.25, 0.9084], ["Hg", "2e", 0.5906, 0.25, 0.2779], ["I", "2e", 0.2143, 0.25, 0.1364], ["I", "2e", 0.6907, 0.25, 0.5531], ["I", "4f", 0.235, 0.0169, 0.7863]], "relaxed_in": "r²SCAN+rVV10", "starting_structure": "a measured one from the Crystallography Open Database"}, "ground_state": {"method": "r²SCAN+rVV10", "program": "dft", "energy_above_hull_meV_per_atom": 0, "band_gap_eV": 2.23, "band_gap_with_spin_orbit_eV": 2.05, "magnetic_order": "none"}, "notes_on_the_results": {"notes": ["The remaining notes are on the crystal's structure and ground state.", "Its volume ends 7% smaller than in the measured structure from which it began, which is beyond the usual error.", "The crystal's relaxation began in space group P2_1 with 14 atoms in the primitive cell, and ended within 0.03 Å of the higher symmetry of space group P2_1/m."]}, "run_times": {"this_property": ["HSE06 single point with band energies (14 atoms, 18 k-points, bands at 5 k-points): 45 s on 32 vCPUs (AMD EPYC).", "HSE06 single point (14 atoms, 6 k-points): 18 s on 16 vCPUs (AMD EPYC).", "HSE06+SOC single point (14 atoms, 6 k-points): 2.3 min on 16 vCPUs (AMD EPYC).", "Together these used 66 vCPU-minutes."]}}